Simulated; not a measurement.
{"formula": "Am2ZrTiO6", "space_group": "I4/m", "property": "magnetic ground state among collinear orders", "method": {"name": "r²SCAN+U (U = 1.4 eV on Ti)", "program": "dft", "known_error": "On oxides and halides with a U in our tests, it told rightly whether a magnet has a net moment or is an antiferromagnet in 158 of 184, missed measured ordered moments by 0.3 μB on average, and gave an order to 10 of 11 that really have none."}, "notes": ["The moments are spins alone, and a site's is that within a sphere whose radius is about 0.4 of its atom's shortest bond.", "The values with spin–orbit coupling rest on a further run, with no atom moved and the spins started along c. All the others leave it out.", "The polarisation is averaged over about 0.1 eV.", "Nearly all the compounds of Am from which the hull is built are copies of like elements' compounds, so a missing competing phase is likelier than usual.", "A partly filled 5f shell has several states in r²SCAN, and a calculation can end in one that is up to 0.1 eV per atom above the lowest, with another gap and another ranking of the magnetic orders. In our tests against measurement, r²SCAN bound trivalent americium too weakly, by about 0.8 eV for each Am atom, and tetravalent by 0.4. So it can make americium divalent where it really isn't.", "The moments on americium are the spins alone, without the orbital moment. In trivalent americium, the usual kind, the orbital moment cancels the spin, so americium may really have no moment."], "caution": "Some of these results are doubtful; see the notes after them.", "values": {"magnetic_order": "ferromagnetic", "kind_of_order_is_decided_in_this_method": false, "net_moment_μB_per_formula_unit": 14.0, "magnetisation_T": 1.27, "site_moments_μB": {"Am": 6.16, "Zr": 0.06, "Ti": 0.28}, "spin_polarisation_at_fermi_level_percent": 100, "whole_band_gap_of_the_insulating_spin_eV": 4.11, "with_spin_orbit": {"sizes_of_spin_moments_μB": {"Am": 5.95, "Ti": 0.33}, "net_spin_moment_μB_per_formula_unit": 13.71}, "without_it_on_the_same_k_points": {"sizes_of_spin_moments_μB": {"Am": 6.16, "Ti": 0.28}, "net_spin_moment_μB_per_formula_unit": 14.0}, "list_of_orders": [{"order": "parallel spins", "energy_meV_per_magnetic_atom": 0}, {"order": "spins opposed in all of the Am–Am pairs at 3.97 Å, all at 4.08 Å, none at 5.62 Å and none at 5.69 Å", "energy_meV_per_magnetic_atom": 2.9}, {"order": "spins opposed in half of the Am–Am pairs at 3.97 Å, all at 4.08 Å, half at 5.62 Å and half at 5.69 Å", "energy_meV_per_magnetic_atom": 11.9}, {"order": "spins opposed in none of the Am–Am pairs at 3.97 Å, all at 4.08 Å, none at 5.62 Å and all at 5.69 Å", "energy_meV_per_magnetic_atom": 13.1}]}, "structure": {"cell": {"a": 5.618, "c": 8.156}, "sites": [["Am", "4d", 0, 0.5, 0.25], ["Zr", "2a", 0, 0, 0], ["Ti", "2b", 0, 0, 0.5], ["O", "4e", 0, 0, 0.256], ["O", "8h", 0.1992, 0.3145, 0]], "relaxed_in": "r²SCAN+U (U = 1.4 eV on Ti)", "starting_structure": "a guess, made by putting other elements into another crystal's structure, with its cell estimated from like compounds, by learned potentials and a fit to DFT's volumes"}, "ground_state": {"method": "r²SCAN+U", "program": "dft", "energy_above_hull_meV_per_atom": 27}, "notes_on_the_results": {"notes": ["By their coarse meshes of k-points, the list's energies can be several meV off.", "The magnetic order is undecided, since the lowest states are too close to rank with confidence. One of them has opposed spins and no net moment, and the values are for another. The pairs that O bridges at over 140° are Am–O–Am at 5.62 Å (178°) and 5.69 Å (167°).", "This is the lowest state found from 11 collinear starts. The list's distances and energies, per Am, are from rougher runs with fewer k-points, on the structure relaxed from parallel spins. With the two compared states relaxed and with the full k-points, the best other state lies 2.3 meV per Am higher. The gap depends on the order: in r²SCAN+U and on the same k-points, another state, with opposed spins and no net moment, has a gap of 0.21 eV. The list leaves out further states, from +16.6 up.", "The electrons with a U may settle in several states, and this is the lowest that a search found in this cell.", "It is a half-metal, with its gap in the minority spin. r²SCAN puts the filled 5f levels of americium too high and the empty ones too low, which can close a gap, and then makes its magnetic order and spin polarisation unreliable.", "The crystal comes out as a metal with its U, which suits insulators: a U favours moments, and an order of charges or orbitals that would open a gap can be missed.", "Spin–orbit coupling takes the ground state's density of states at the Fermi level from 0.08 to 0.22 per eV per atom."]}}